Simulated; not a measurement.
{"formula": "Ag2In2TeSe3", "space_group": "C2", "property": "point defect", "of": {"defect": "Te on Se's site", "site": ["Se", "4c", 0.2507, 0.2659, 0.7412]}, "method": {"name": "r²SCAN+rVV10 supercell at one k-point, searched from several starting structures in PBEsol, corrected for its size, and set against HSE06's band edges", "program": "VASP 6.6.1, with our DFT code for the band edges and the permittivity, and pydefect 0.10.1 for the correction"}, "notes": ["Charges from +2 to −2 were calculated, in a supercell of 48 atoms whose images lie 11.5 Å apart. There, at one mean-value k-point, away from Γ, VASP relaxed 14 defect structures with PBEsol, and then, with r²SCAN+rVV10, the best at each charge that the defect held. A relaxation stops, often at its first step in the second functional, once it is predicted to gain under 4 meV more in the first or 8 meV in the second, and that gain is counted. One that runs out of steps may have up to 50 meV left. The size correction (after Kumagai and Oba) uses a static permittivity of 10.2 to 10.9 by axis, from our DFT code's perturbation theory with r²SCAN. That functional gives this crystal a direct gap of only 0.44 eV, so the permittivity is a rough one, from a coarse k-mesh that avoids the points of high symmetry. Of two sites it is on the one that is lowest at a charge of 0, by 0.04 eV in PBEsol. Its other charges were started only there, and on another site its levels may differ.", "An electron that might trap itself beside it wasn't sought. Only the nearest neighbours are listed, so longer bonds may be left out.", "The remaining notes are on the crystal's structure and ground state.", "r²SCAN+rVV10 puts Cu's and Ag's filled d levels too high, so such a compound's gap is typically 0.6 to 1.1 eV too narrow, and can close."], "values": {"host_band_gap_eV": 0.93, "stable_charges": [0], "transition_levels": [], "formation_energy_with_fermi_level_at_valence_band_top_eV": {"0": 0.03}, "formation_energy_with_fermi_level_in_mid_gap_eV": 0.03, "growth_for_these_energies": {"favours_the_defect": "most", "chemical_potentials_from_elements_at_0_K_eV": {"Te": 0.0, "Se": -0.35}, "in_equilibrium_with": ["the phases into which the crystal would decompose, in its place", "solid AgInTe₂ from the Materials Project", "solid Ag₂Te from our own calculations", "solid AgIn₅Se₈ (structure by analogy)"]}}, "structure": {"cell": {"a": 13.485, "b": 6.165, "c": 6.248, "beta": 116.81}, "sites": [["Ag", "4c", 0.1331, 0, 0.8679], ["In", "4c", 0.1272, 0.5196, 0.3848], ["Te", "2a", 0, 0.2526, 0], ["Se", "2b", 0, 0.7603, 0.5], ["Se", "4c", 0.2507, 0.2659, 0.7412]], "relaxed_in": "r²SCAN+rVV10", "starting_structure": "a calculated one from the Open Quantum Materials Database"}, "ground_state": {"method": "r²SCAN+rVV10", "program": "our DFT code", "energy_above_hull_meV_per_atom": 8, "magnetic_order": "none"}, "notes_on_the_results": {"notes": ["Aligned by the mean electrostatic potential, HSE06's valence-band top lies 0.32 eV below r²SCAN+rVV10's, and its conduction-band bottom 0.22 eV above r²SCAN+rVV10's, whose gap is 0.39 eV with the supercell's settings. These values leave out spin–orbit coupling, which narrows the ground state's gap by 0.08 eV. Unless it is said below, a deep level stays put while those edges move, so its depth changes by that edge's shift.", "The defect is neutral at every Fermi level, with no level in the gap.", "At a charge of 0, it has 2 Ag at 2.75 Å and 2 In at 2.77 Å, where Se had 2 In at 2.61 Å and 2 Ag at 2.65 Å.", "These energies put the crystal 8 meV per atom above its competing phases of other formulas, which is within the functional's error, so it is taken as level with them, which narrows the chemical potentials' range or fixes them."], "on_the_method": {"known_error": "This sort of defect wasn't checked systematically, but donors' levels deeper than 0.1 eV were 0.4 eV from measured ones on average, and anion vacancies' 0.6 eV; formation energies were 0.5 eV off for Schottky and Frenkel pairs, nearly all in halides, and a like calculation of neutral oxygen vacancies was 0.8 eV off."}}, "run_times": {"this_property": ["Our DFT code, r²SCAN single point, 2 runs (8 atoms): 10 s (36 k-points) and 22 s (180 k-points) on 4 vCPUs (AMD EPYC).", "Our DFT code, r²SCAN single point with band energies (8 atoms, 96 k-points, bands at 180 k-points): 14 s on 16 vCPUs (AMD EPYC).", "Our DFT code, r²SCAN single point with band energies, 3 runs (8 atoms, 96 k-points): from 13 s (bands at 6 k-points) to 16 s (bands at 15 k-points) on 4 vCPUs (AMD EPYC), summing to 43 s.", "Our DFT code, HSE06 single point with band energies (8 atoms, 75 k-points, bands at 1 k-point): 2.5 min on 16 vCPUs (AMD EPYC).", "Our DFT code, HSE06 single point (8 atoms, 75 k-points): 1.9 min on 16 vCPUs (AMD EPYC).", "Our DFT code, r²SCAN single point with band energies (8 atoms, 75 k-points, bands at 4 k-points): 13 s on 4 vCPUs (AMD EPYC).", "Our DFT code, r²SCAN DFPT permittivity and Born charges with their ground state (8 atoms, 32 k-points): 1.9 min on 16 vCPUs (AMD EPYC).", "Our DFT code, r²SCAN DFPT Γ-point phonons with their ground state (8 atoms, 32 k-points): 12 min on 16 vCPUs (AMD EPYC).", "pydefect, finite-size charge corrections, 11 runs: 2 to 3 s each on 4 vCPUs, summing to 23 s.", "Its runs, timed or not, include those on the perfect crystal, and any on an element, but not those behind its hull of competing phases."]}}